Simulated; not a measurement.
{"formula": "In5Sn", "space_group": "R32", "property": "electric field gradients and quadrupole couplings", "method": {"name": "r²SCAN", "program": "dft", "known_error": "In our tests on 74 crystals, 83 quadrupole couplings of various elements lay typically 10% from the measured ones, and within 25% four times in five, though small ones can be far off."}, "notes": ["The gradients are for atoms at rest. Vzz is the tensor's principal value of largest size. A coupling is the size of eQVzz/h, for the isotope's tabulated quadrupole moment Q (Stone, IAEA, INDC(NDS)-0833, 2021). A site's number counts its element's sites in the structure's order.", "Spin–orbit coupling is left out, which can move the gradients at and beside In and Sn. In our tests it moved some heavy elements' by next to nothing, and Bi's in Bi₂Se₃ by over half.", "The remaining notes are on the crystal's structure and ground state.", "r²SCAN puts grey tin, the reference for Sn, about 0.1 eV per atom too far below white tin, the metal (against the real difference in Mehl et al., arXiv:2010.07168). So a metal's formation energy can be about 0.1 eV too high for each Sn atom, as our fit to measured intermetallics also finds, with a wide scatter. That changes its energy above the hull only where elemental Sn is a competing phase."], "caution": "Some of these results are doubtful; see the notes after them.", "values": {"sites": {"In1": {"Vzz_1e21_V_per_m2": 2.22, "asymmetry": 0.0, "Vzz_axis": "along c", "isotope": "115In", "quadrupole_coupling_size_MHz": 41.5, "highest_NQR_line_MHz": 6.92}, "In2": {"Vzz_1e21_V_per_m2": 1.99, "asymmetry": 0.45, "Vzz_axis": "at 81° to its shortest bond (to In)", "isotope": "115In", "quadrupole_coupling_size_MHz": 37.2, "highest_NQR_line_MHz": 6.09}, "Sn": {"Vzz_1e21_V_per_m2": null}}}, "structure": {"cell": {"a": 5.715, "c": 16.937}, "sites": [["In", "6c", 0, 0, 0.1721], ["In", "9d", 0.6682, 0, 0], ["Sn", "3b", 0, 0, 0.5]], "relaxed_in": "r²SCAN", "starting_structure": "a calculated one, made by putting other elements into a structure from the Materials Project or the Crystallography Open Database and relaxing it with the learned potential PET-OMat"}, "ground_state": {"method": "r²SCAN", "program": "dft", "energy_above_hull_meV_per_atom": 52, "magnetic_order": "none"}, "notes_on_the_results": {"notes": ["In 10²¹ V/m², Vzz comes out as −0.51 (asymmetry 0.00) at Sn. That isn't given as a value, since it changes much with the k-points.", "At In2, a coarser mesh of k-points changes the gradient by 9%.", "By Löwdin's projections, In1's p orbital along the axis of Vzz holds 0.54 electrons, and the two across it 0.57 each on average; In2's p orbital along the axis of Vzz holds 0.54 electrons, and the two across it 0.57 each on average. These counts move charge from anions to cations, so they compare only between sites with like neighbours, and to about 0.03 electron. In our tests an imbalance of under 0.2 electron followed the gradient poorly.", "The remaining notes are on the crystal's structure and ground state.", "Another structure of this formula, one from Alexandria in space group C2/m, lies 14 meV per atom below the crystal."]}, "run_times": {"this_property": ["r²SCAN single point with electric field gradients (6 atoms, 14×14×14 k-mesh): 18 s on 16 vCPUs (AMD EPYC).", "r²SCAN single point with electric field gradients (6 atoms, 11×11×11 k-mesh): 26 s on 4 vCPUs (AMD EPYC).", "r²SCAN single point (6 atoms, 675 k-points): 19 s on 4 vCPUs (AMD EPYC).", "Together these used 7.8 vCPU-minutes."]}}